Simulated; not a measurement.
{"formula": "C7H7ClN2", "space_group": "Cc", "property": "Bader charges", "method": {"name": "r²SCAN+rVV10, with Bader's analysis of the density", "program": "our DFT code", "known_error": "In our tests on over 100 crystals, our DFT code's and VASP's mean charges of an element differed by 0.01 e in the median, and by about 0.3 e at most, in perchlorates, where our DFT code's match a calculation with all the electrons."}, "notes": ["Sites are numbered by element in the order of the structure's list, and are given only where an element's atoms differ by 0.05 e or more.", "A Bader charge is not an oxidation state: in a salt it's usually smaller, and in an alloy it also counts how the atoms share the space.", "Our own script averages the atoms' charges, and gives any maximum of the density on a bond between two like atoms of a non-metal or metalloid to those atoms.", "The remaining notes are on the crystal's structure and ground state.", "In a crystal of molecules, the gap in r²SCAN+rVV10 was typically 35 to 45% narrower than by G₀W₀ in our tests."], "structure": {"cell": {"a": 5.598, "b": 15.18, "c": 8.051, "beta": 94.59}, "sites": [["C", "4a", 0, 0.0318, 0], ["C", "4a", 0.0318, 0.0589, 0.4786], ["C", "4a", 0.1617, 0.091, 0.9413], ["C", "4a", 0.2258, 0.0888, 0.3944], ["C", "4a", 0.3566, 0.0604, 0.8613], ["C", "4a", 0.3691, 0.3825, 0.0482], ["C", "4a", 0.3878, 0.0295, 0.337], ["H", "4a", 0.1004, 0.2045, 0.2883], ["H", "4a", 0.1364, 0.1611, 0.9579], ["H", "4a", 0.2595, 0.2195, 0.4731], ["H", "4a", 0.4039, 0.1949, 0.3006], ["H", "4a", 0.3501, 0.4443, 0.5644], ["H", "4a", 0.4825, 0.1067, 0.8147], ["H", "4a", 0.5355, 0.0543, 0.2712], ["N", "4a", 0.2352, 0.3374, 0.1101], ["N", "4a", 0.2509, 0.1821, 0.3619], ["Cl", "4a", 0.2372, 0.2913, 0.6816]], "relaxed_in": "r²SCAN+rVV10", "starting_structure": "a measured one from the Crystallography Open Database"}, "values": {"mean_charges_e": {"C": 0.19, "H": 0.27, "N": -1.24, "Cl": -0.74}, "charges_of_unlike_sites_e": {"C1": -0.01, "C2": 0.1, "C3": -0.01, "C4": 0.31, "C5": -0.02, "C6": 0.94, "C7": 0.0, "H1": 0.5, "H2": 0.09, "H3": 0.51, "H4": 0.5, "H5": 0.11, "H6": 0.11, "H7": 0.09, "N1": -1.28, "N2": -1.2}, "mean_basin_volumes_Å3": {"C": 10.3, "H": 4.6, "N": 17.0, "Cl": 32.0}}, "ground_state": {"method": "r²SCAN+rVV10", "program": "our DFT code", "energy_above_hull_meV_per_atom": 229, "magnetic_order": "none"}, "run_times": {"this_property": ["Our DFT code, r²SCAN+rVV10 single point with Bader charges (34 atoms, 128 k-points): 29 s on 16 vCPUs (Intel Xeon)."]}}